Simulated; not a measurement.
{"formula": "Y2Cr2C3", "space_group": "C2/m", "property": "electric field gradients and quadrupole couplings", "method": {"name": "r²SCAN", "program": "dft", "known_error": "In our tests on 74 crystals, none a known magnet or with a U, 83 quadrupole couplings lay typically 10% from the measured ones, but small ones can be far off, and in four salts with nearly degenerate d orbitals Fe's Mössbauer splittings were mostly 1.6 to 3 times too large."}, "notes": ["The gradients are for atoms at rest. Vzz is the tensor's principal value of largest size. A coupling is the size of eQVzz/h, for the isotope's tabulated quadrupole moment Q (Stone, IAEA, INDC(NDS)-0833, 2021). A site's number counts its element's sites in the structure's order.", "The gradients are those of the magnetic state, whose order, uneven filling of the orbitals or slight distortion can give a site a gradient or an asymmetry that the structure's symmetry forbids. Where it makes a site's atoms differ, the largest is given. An NQR line leaves out the hyperfine field of that order, which would split it.", "The remaining notes are on the crystal's structure and ground state.", "r²SCAN can give a metal moments that are too large, or that the real one lacks, and can choose the wrong order."], "caution": "Some of these results are doubtful; see the notes after them.", "values": {"sites": {"Y": {"Vzz_1e21_V_per_m2": -8.17, "asymmetry": 0.61}, "Cr": {"Vzz_1e21_V_per_m2": 1.19, "asymmetry": 0.25, "Vzz_axis": "at 36° to its shortest bond (to C)", "isotope": "53Cr", "quadrupole_coupling_size_MHz": 4.31, "highest_NQR_line_MHz": 2.18}, "C1": {"Vzz_1e21_V_per_m2": -1.62, "asymmetry": 0.9}, "C2": {"Vzz_1e21_V_per_m2": 1.22, "asymmetry": 0.74}}}, "structure": {"cell": {"a": 10.408, "b": 3.398, "c": 5.547, "beta": 105.75}, "sites": [["Y", "4i", 0.3943, 0, 0.6824], ["Cr", "4i", 0.1562, 0, 0.8906], ["C", "2a", 0, 0, 0], ["C", "4i", 0.2874, 0, 0.2276]], "relaxed_in": "r²SCAN", "starting_structure": "a calculated one from the Materials Project"}, "ground_state": {"method": "r²SCAN", "program": "dft", "energy_above_hull_meV_per_atom": 0, "magnetic_order": "antiferromagnetic"}, "notes_on_the_results": {"notes": ["By Löwdin's projections, Cr's d orbitals hold 5.02 electrons, and dxy + dx²−y² − (dxz + dyz)/2 − dz² is +0.11, with z along the axis of Vzz. These counts move charge from anions to cations, so they compare only between sites with like neighbours, and to about 0.03 electron. A positive imbalance makes Vzz more positive, but uneven p orbitals, which aren't counted, often outweigh it.", "At Y, C1 and C2, a coarser mesh of k-points may change the gradient by up to a quarter, or by 0.04 × 10²¹ V/m² where it is small.", "Where the asymmetry is near 1, Vzz's sign and axis say little."]}, "run_times": {"this_property": ["r²SCAN single point with electric field gradients, 2 runs (14 atoms, spin-polarised): 31 s (486 k-points) and 54 s (960 k-points) on 16 vCPUs (AMD EPYC).", "r²SCAN single point (14 atoms, 512 k-points, spin-polarised): 42 s on 16 vCPUs (AMD EPYC).", "Together these used 34 vCPU-minutes."]}}